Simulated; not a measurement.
{"formula": "Cs2Rb3KF6", "space_group": "C2/m", "property": "relaxed structure and formation energy", "method": {"name": "r²SCAN", "program": "dft", "known_error": "On oxides and halides in our tests, it missed measured formation enthalpies by 0.07 eV per atom and volumes by 1% on average. Its competing phases and elements may have used any of our builds. Put on one zero, their energies agreed within 0.13 meV per atom in nine of ten, but about one magnetic run in fifty ended in another state."}, "notes": ["A learned potential took the relaxation's first steps, and DFT finished it. No distortion of lower symmetry was looked for, except any that an order of spins or orbitals brings, so the crystal may be unstable against one.", "The hull is built from a list of measured and predicted phases of these elements, in the same method. Most of those were relaxed by a learned potential and then loosely by DFT, which in a few left the potential's cell as it was.", "A label such as Rb1 counts that element's sites, in the structure's order.", "The formation energy is relative to bcc Cs, bcc Rb, bcc K and F₂ molecules.", "Our list of phases has no other structure of this formula, so none was compared.", "The gap of a halide in r²SCAN is typically 25 to 35% too narrow, by our tests."], "structure": {"cell": {"a": 17.628, "b": 4.041, "c": 8.115, "beta": 103.15}, "sites": [["Cs", "4i", 0.3344, 0, 0.1704], ["Rb", "2a", 0, 0, 0], ["Rb", "4i", 0.3348, 0, 0.6631], ["K", "2c", 0, 0, 0.5], ["F", "4i", 0.1602, 0, 0.5682], ["F", "4i", 0.1609, 0, 0.095], ["F", "4i", 0.4966, 0, 0.7363]], "relaxed_in": "r²SCAN", "before_relaxation": {"source": "a calculated one from the Alexandria database", "space_group": "C2/m", "cell": {"a": 17.864, "b": 4.11, "c": 8.256, "beta": 103.28}, "sites": [["Cs", "4i", 0.3351, 0, 0.1726], ["Rb", "2a", 0, 0, 0], ["Rb", "4i", 0.3359, 0, 0.6626], ["K", "2c", 0, 0, 0.5], ["F", "4i", 0.161, 0, 0.5696], ["F", "4i", 0.1619, 0, 0.0938], ["F", "4i", 0.4976, 0, 0.7379]]}}, "values": {"formation_energy_eV_per_atom": -2.859, "energy_above_hull_meV_per_atom": 16, "cohesive_energy_eV_per_atom": 3.67, "band_gap_eV": 6.23, "gap_is_direct": false, "least_direct_gap_eV": 6.38, "density_g_per_cm3": 3.98, "volume_Å3_per_atom": 23.45, "magnetic_order": "none", "dimensions_of_bonding": 3, "is_polar": false, "nearest_neighbours_Å": {"K–F": 2.75, "Rb–F": 2.76, "Cs–F": 2.9}, "neighbours": {"Cs": "6 F at 2.90 to 2.98 Å [CsF₆ octahedron, angles 86 to 93°]", "Rb1": "6 F (2 at 2.76 and 4 at 2.93 Å) [RbF₆ octahedron, angles 87 to 93°]", "Rb2": "6 F at 2.77 to 3.00 Å [RbF₆ octahedron, angles 87 to 94°]", "K": "6 F (2 at 2.75 and 4 at 2.80 Å) [KF₆ octahedron]", "F1": "1 K at 2.75 Å, 3 Rb (2 at 2.77 and 1 at 3.00 Å) and 2 Cs at 2.92 Å", "F2": "3 Rb (1 at 2.76 and 2 at 2.81 Å) and 3 Cs (2 at 2.97 and 1 at 2.98 Å)", "F3": "3 Rb (1 at 2.78 and 2 at 2.93 Å), 2 K at 2.80 Å and 1 Cs at 2.90 Å"}, "shortest_distances_of_other_pairs_Å": {"Cs–Rb": 4.0}, "lowest_mixture_of_other_formulas": [{"formula": "RbF", "space_group": "Fm-3m", "share_of_atoms": 0.5, "formation_energy_eV_per_atom": -2.87, "structure_is_from": "the Materials Project"}, {"formula": "CsF", "space_group": "Fm-3m", "share_of_atoms": 0.333, "formation_energy_eV_per_atom": -2.856, "structure_is_from": "the Materials Project"}, {"formula": "KF", "space_group": "Fm-3m", "share_of_atoms": 0.167, "formation_energy_eV_per_atom": -2.929, "structure_is_from": "the Materials Project"}], "energy_above_that_mixture_meV_per_atom": 16}, "notes_on_the_results": {"notes": ["No moments survive from a start with parallel spins.", "The band gap is indirect, from the zone-boundary point k = (0.5, 0.5, 0) to Γ. The least direct gap lies at Γ. Here k is in the reciprocal axes of the conventional cell."]}, "run_times": {"relaxation_and_ground_state": ["The learned potential PET-MAD, first guess at the structure, which DFT may not use (12 atoms): 14 s on 4 vCPUs (AMD EPYC).", "r²SCAN single point, 2 runs (12 atoms): 19 s (162 k-points) and 20 s (36 k-points, spin-polarised) on 4 vCPUs.", "r²SCAN relaxation (12 atoms, 36 k-points, 4 steps): 9 s on 4 vCPUs (AMD EPYC).", "r²SCAN single point with band energies (12 atoms, 36 k-points, bands at 86 k-points): 8 s on 16 vCPUs (Intel Xeon).", "r²SCAN single point with band energies (12 atoms, 36 k-points, bands at 27 k-points): 8 s on 4 vCPUs (AMD EPYC).", "Together these used 6.8 vCPU-minutes."]}}